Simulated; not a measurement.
{"formula": "VN", "space_group": "Fm-3m", "property": "dilute substitutional solute", "of": {"solute": "Cu"}, "method": {"name": "r²SCAN supercell, relaxed in a fixed cell and corrected for its strain", "program": "dft", "known_error": "In pure non-magnetic metals, plain r²SCAN missed 22 measured heats of solution by 0.13 eV on average and up to 0.5, 32 changes of volume by 0.6 Å³ and up to 3.8, with transition metals' the worst, and 18 bindings with a vacancy by 0.07 eV and up to 0.2, and all three heats at saturation were 0.3 to 0.7 eV too high; no compound was checked; no magnet was checked in this functional."}, "notes": ["Those differ slightly, which adds to the error of any difference between the runs, and can by itself fail a check.", "One atom of Cu took the place of one of V or N in an antiferromagnetic supercell of 88 atoms that repeats every 9.7 Å, and the atoms were relaxed in the fixed cell. Each of two unlike sites was calculated.", "No site between the atoms was calculated. Each relaxation kept its starting symmetry, so a lower form with less would have been missed. Zero-point motion and the entropy of vibrations are left out.", "The remaining notes are on the crystal's structure and ground state.", "A real form can lie above another if it is made at high pressure or temperature. DFT can also misrank two forms, as r²SCAN puts rutile above anatase, and hcp Co above bcc.", "r²SCAN can give a metal moments that are too large, or that the real one lacks, and can choose the wrong order."], "caution": "The crystal's structure or ground state is in some doubt; see the notes after the results.", "structure": {"cell": {"a": 4.148}, "sites": [["V", "4a", 0, 0, 0], ["N", "4b", 0.5, 0.5, 0.5]], "relaxed_in": "r²SCAN", "starting_structure": "a measured one from the Crystallography Open Database"}, "values": {"replaces": "V", "heat_of_solution_from_its_element_eV": 2.17, "chemical_potential_of_the_replaced_atom_for_that_heat_from_its_element_eV": -1.42, "heat_of_solution_at_saturation_eV": 2.17, "change_of_volume_Å3_per_solute_atom": -0.4}, "ground_state": {"method": "r²SCAN", "program": "dft", "energy_above_hull_meV_per_atom": 132, "magnetic_order": "antiferromagnetic"}, "notes_on_the_results": {"notes": ["Its heat of solution on V is 2.17 eV, counted from fcc Cu (space group Fm-3m). That is for the growth of the host that favours the solute most, with a chemical potential, counted from the element at 0 K, of −1.42 eV for V, in equilibrium with N₂ gas at 1000 K and 1 bar. It would be 3.58 eV on N, in the growth that favours each. None of the compounds of Cu that were calculated would form first in that growth, so the heat at saturation is the same. The higher that is, the less dissolves.", "Relaxing moves the nearest atoms: 6 N by 0.05 Å outwards on average. By the cell's stress and the host's bulk modulus, each atom of Cu would shrink the crystal by 0.4 Å³, or 5% of a mean atom's volume. The Cu has next to no moment.", "The remaining notes are on the crystal's structure and ground state.", "The crystal lies 132 meV per atom above another structure of this formula, one from the Materials Project in space group P-6m2.", "In its magnetic order, a distortion strains the crystal by up to 2.0%, which is averaged out in the structure that is given."]}, "run_times": {"this_property": ["Choice of a supercell: 2 s on 16 vCPUs (AMD EPYC).", "r²SCAN single point, 8 runs (spin-polarised): from 24 s (4 atoms, 4,620 k-points) to 8.6 min (88 atoms, 210 k-points) on 16 vCPUs (AMD EPYC), summing to 15 min.", "r²SCAN single point (88 atoms, 210 k-points, spin-polarised): 4.8 min on 32 vCPUs (AMD EPYC).", "r²SCAN relaxation in a fixed cell, 3 runs (88 atoms, 3×3×3 k-mesh, spin-polarised): from 95 s (4 steps) to 2.0 min (5 steps) on 16 vCPUs (AMD EPYC), summing to 5.3 min.", "r²SCAN relaxation in a fixed cell, with its SCF unconverged (88 atoms, 3×3×3 k-mesh, spin-polarised, 3 steps): 30 min on 16 vCPUs (AMD EPYC).", "r²SCAN relaxation in a fixed cell (88 atoms, 3×3×3 k-mesh, spin-polarised, 10 steps): 1.9 h on 32 vCPUs (AMD EPYC).", "Together these used 75 vCPU-hours.", "Its runs, timed or not, include those on the perfect crystal, but not any shared ones behind its elements' energies and its competing phases."]}}